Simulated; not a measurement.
{"material": "amorphous SiO₂/largely crystalline HfO₂ with an oxide layer of 75% Ti and 25% Sr", "family": "dipole layers between amorphous silica and largely crystalline hafnia", "design": {"dopant": "Ti", "codopant": "Sr", "share": 25}, "added_cations_1e14_per_cm2": {"Sr": 1.81, "Ti": 5.44}, "method": "Learned potentials made this structure. NEP89 quenched the two films, and PET-MAD relaxed them, and then, with every mass set to 25 u, melted the middle of the stack at 5000 K, held it at 3200 K for 4.5 ps, cooled it to 1400 K in 9 ps and then to 100 K, and relaxed it. r²SCAN at 500 eV (PAW, Γ point, dipole correction) then relaxed it for up to 12 steps, towards 0.12 eV/Å. Atoms tagged 0 stayed where the potentials put them, and those tagged 2 moved as one body. The undoped stacks' and crystalline oxides' values were calculated beforehand in the DFT code, with the same PAW files. A threshold shift is the vacuum step of a blank, which is the same stack with a layer of HfO₂, less this stack's.", "check_against_measurements": "This method missed its check: for six elements, differences between mean shifts were 0.32 V off, where 0.25 was allowed and predicting no change gives 0.44. That supports a large change's direction, and not its size. The other quantities are unchecked. Measured with Sr alone, in other stacks: the most negative of five caps of unknown dose (Kirsch et al., Applied Physics Letters, 2008), whose shifts were 0.25 to 0.6 V in size (Sivasubramani et al., VLSI Symposium 2007). Measured with Ti alone, in other stacks: about +0.25 V for 1 nm of its oxide (Maeng et al., Applied Physics Letters 96, 082905, 2010).", "limits": "There is no silicon channel, gate metal or fixed charge, and the layer was put at the interface by hand. The potentials have no explicit long-range electrostatics. PET-MAD's energies favour large dipoles more than r²SCAN's do, so it probably exaggerates differences between layers. The slab's free faces can set its gap. The melt's height is fixed by an assumed volume for each oxide, which the added thickness mostly repeats.", "note": "This is one small glass. Its step scatters from glass to glass by 0.6 to 1.2 V, depending on the layer, so only the mean of many is a prediction. A state's shares are as the DFT code divides it among the atoms, and another division would give other shares.", "zero_of_the_shifts": "The blank only adds HfO₂ to HfO₂, which should shift nothing, yet its vacuum step lies 0.26 ± 0.05 V from that of the stack with no layer, for an unknown cause. So the zero of these shifts is unsure by about that much, and those from the blank were mostly more negative than the measured ones.", "threshold_shift_of_all_cells_V": {"mean": -0.443, "standard_error": 0.079, "cells": 128, "mean_from_the_stack_with_no_layer": -0.178}, "r2SCAN": {"vacuum_step_hafnia_less_silica_eV": -2.057, "slab_gap_eV": 3.121, "highest_filled_state_shares": {"Si": 0.02, "O": 0.95, "Hf": 0.01, "Ti": 0.03, "Sr": 0.0}, "lowest_empty_state_shares": {"Si": 0.01, "O": 0.21, "Hf": 0.01, "Ti": 0.77, "Sr": 0.0}, "threshold_shift_V": 0.549, "largest_force_left_eV_per_angstrom": 0.059, "dopants": {"Sr": {"effective_coordination_number": 5.08, "oxygen_bond_angstrom": 2.557, "share_of_its_oxygens_on_Si": 0.42, "share_of_its_oxygens_on_Hf": 0.75}, "Ti": {"effective_coordination_number": 4.4, "oxygen_bond_angstrom": 1.869, "share_of_its_oxygens_on_Si": 0.35, "share_of_its_oxygens_on_Hf": 0.4}}, "Si_O_Si_bridges": 40, "oxygens_on_one_Si": 16, "O_O_bonds": 0}, "structure_from_the_learned_potentials": {"cell_angstrom": [10.5, 10.5, 29.0], "elements": "Si O O O O O O Si O Si O O Si O Si Si O O O O O O O Si O Si Si Si O Si O O Si O Si O O O Si Si O O O O O O Si Si O O O O O O Si Si O O O O O Si Si O O O O Si O Si O Si O Hf Hf O Hf Hf Hf O O Hf Hf O O Hf Hf O Hf O O O O O O O Hf O Hf Hf O O O Hf O O O O O O Hf O O Hf O O O Hf O O O Hf O O O Hf O Hf O O O O O O O Hf Hf O Hf Hf O O O O O Ti Sr O Ti O O O O O Ti O O Ti O O O Ti Sr O O Ti", "tags": "0001010101010001011001101010100111000001011010011110001100101100101111101222212122212212112121222111122122112211111112222221122111212121122121111111111111111111111111", "positions_angstrom": [[4.192, 7.309, 6.287], [10.113, 2.678, 6.963], [5.676, 0.878, 5.165], [10.258, 7.905, 17.504], [7.445, 2.252, 6.671], [3.901, 8.913, 12.915], [2.158, 2.069, 6.442], [5.176, 8.413, 12.074], [2.629, 6.923, 6.06], [1.034, 4.106, 11.368], [1.363, 6.406, 8.388], [3.896, 4.853, 12.063], [7.486, 5.762, 8.622], [6.693, 7.176, 8.509], [5.198, 10.013, 5.984], [8.81, 0.238, 9.746], [8.448, 8.192, 6.421], [7.778, 5.318, 10.151], [10.474, 8.95, 12.458], [10.499, 6.681, 6.02], [5.989, 3.708, 5.297], [3.888, 3.352, 9.742], [10.132, 7.33, 10.32], [3.377, 1.341, 7.238], [1.783, 8.233, 10.434], [1.363, 6.176, 6.76], [5.941, 9.254, 16.574], [5.959, 2.256, 6.048], [6.314, 9.542, 12.27], [1.162, 3.162, 7.123], [6.44, 9.789, 7.006], [8.185, 3.267, 11.955], [1.157, 6.761, 9.939], [10.297, 10.17, 10.167], [8.837, 1.728, 7.268], [5.156, 6.067, 5.928], [8.263, 9.516, 8.824], [6.666, 4.734, 7.668], [5.213, 7.354, 9.125], [8.728, 4.658, 11.289], [4.788, 8.552, 5.381], [3.289, 6.747, 14.318], [4.835, 5.835, 9.713], [4.737, 2.256, 7.148], [7.978, 0.538, 11.075], [1.644, 3.34, 8.679], [6.424, 5.077, 6.074], [7.155, 0.373, 12.445], [10.082, 9.708, 15.331], [0.743, 4.127, 12.965], [10.104, 4.206, 10.596], [8.926, 6.031, 7.938], [8.643, 1.626, 8.876], [3.774, 10.405, 6.654], [1.045, 2.72, 18.166], [6.616, 3.254, 12.35], [4.245, 7.67, 7.885], [7.83, 5.786, 5.573], [5.051, 8.296, 10.43], [1.404, 4.589, 6.437], [8.866, 5.561, 12.673], [0.274, 8.774, 10.875], [8.938, 6.659, 6.428], [8.978, 0.225, 6.656], [4.674, 8.247, 16.88], [2.813, 1.052, 8.735], [1.705, 5.504, 10.815], [2.572, 2.463, 9.627], [1.794, 2.671, 11.056], [4.586, 4.514, 10.628], [5.719, 6.983, 12.744], [8.029, 9.513, 7.213], [2.372, 10.182, 15.362], [9.605, 1.538, 23.408], [4.357, 9.371, 22.307], [0.858, 7.932, 23.831], [6.106, 1.536, 23.409], [3.603, 8.678, 14.896], [9.605, 6.787, 23.407], [2.536, 9.819, 18.257], [2.607, 8.255, 22.015], [7.855, 9.374, 22.31], [2.607, 6.784, 23.404], [6.162, 5.242, 18.103], [0.853, 5.492, 23.774], [0.856, 4.121, 22.305], [2.746, 5.018, 19.501], [7.851, 5.494, 23.78], [3.423, 7.943, 18.468], [1.764, 6.789, 19.005], [7.857, 2.686, 23.834], [7.458, 8.664, 16.619], [6.106, 3.007, 22.019], [4.236, 6.686, 19.832], [7.857, 7.936, 23.835], [4.356, 7.933, 23.833], [7.855, 4.124, 22.308], [9.624, 5.268, 17.712], [9.453, 5.02, 19.697], [6.09, 10.382, 19.607], [8.089, 9.649, 20.11], [2.606, 3.004, 22.013], [4.354, 2.683, 23.833], [0.995, 6.306, 17.054], [7.851, 0.245, 23.783], [9.594, 0.285, 21.823], [7.397, 1.558, 19.55], [8.28, 5.383, 15.198], [0.859, 2.683, 23.832], [2.602, 0.28, 21.822], [6.234, 6.327, 19.757], [6.352, 8.215, 19.029], [4.228, 9.491, 20.141], [2.784, 0.604, 19.78], [0.467, 5.83, 15.165], [0.798, 0.056, 20.11], [3.468, 5.807, 17.507], [0.857, 9.371, 22.306], [9.605, 8.259, 22.019], [6.101, 0.284, 21.823], [0.853, 0.242, 23.776], [4.356, 4.122, 22.306], [2.603, 5.53, 21.821], [4.758, 1.464, 19.52], [4.544, 4.144, 20.136], [6.106, 6.784, 23.407], [6.1, 5.533, 21.821], [6.013, 3.071, 18.966], [9.478, 10.323, 18.002], [8.408, 6.765, 19.571], [4.357, 0.242, 23.778], [9.638, 3.303, 15.42], [6.107, 8.258, 22.019], [1.171, 1.501, 17.078], [9.594, 5.534, 21.822], [9.421, 0.828, 19.745], [8.471, 8.444, 18.349], [9.606, 3.009, 22.019], [2.606, 1.535, 23.406], [0.967, 9.743, 16.82], [4.356, 5.491, 23.777], [8.121, 7.783, 13.978], [7.664, 4.247, 20.148], [6.066, 0.05, 17.569], [2.246, 2.484, 19.26], [4.81, 4.938, 16.627], [3.356, 1.902, 15.806], [5.909, 3.656, 10.979], [4.363, 5.469, 13.757], [6.313, 4.422, 13.426], [5.382, 9.773, 15.142], [5.75, 6.06, 15.241], [10.04, 2.663, 18.87], [8.227, 0.154, 13.659], [8.572, 4.229, 16.57], [7.431, 3.037, 17.23], [2.116, 7.95, 16.556], [9.293, 9.128, 13.835], [0.852, 4.54, 20.261], [1.5, 4.235, 17.686], [6.302, 1.718, 12.828], [9.996, 4.759, 14.166], [8.29, 0.951, 16.079], [4.736, 3.234, 17.364], [3.963, 4.194, 15.066], [7.121, 6.231, 13.945]]}, "structure_after_r2SCAN": {"cell_angstrom": [10.5, 10.5, 29.0], "elements": "Si O O O O O O Si O Si O O Si O Si Si O O O O O O O Si O Si Si Si O Si O O Si O Si O O O Si Si O O O O O O Si Si O O O O O O Si Si O O O O O Si Si O O O O Si O Si O Si O Hf Hf O Hf Hf Hf O O Hf Hf O O Hf Hf O Hf O O O O O O O Hf O Hf Hf O O O Hf O O O O O O Hf O O Hf O O O Hf O O O Hf O O O Hf O Hf O O O O O O O Hf Hf O Hf Hf O O O O O Ti Sr O Ti O O O O O Ti O O Ti O O O Ti Sr O O Ti", "tags": "0001010101010001011001101010100111000001011010011110001100101100101111101222212122212212112121222111122122112211111112222221122111212121122121111111111111111111111111", "positions_angstrom": [[4.192, 7.309, 6.287], [10.113, 2.678, 6.963], [5.676, 0.878, 5.165], [10.598, 8.006, 17.338], [7.445, 2.252, 6.671], [4.029, 8.938, 12.826], [2.158, 2.069, 6.442], [5.296, 8.429, 11.996], [2.629, 6.923, 6.06], [1.121, 4.127, 11.311], [1.363, 6.406, 8.388], [3.979, 4.783, 12.022], [7.486, 5.762, 8.622], [6.693, 7.176, 8.509], [5.198, 10.013, 5.984], [8.862, 0.235, 9.716], [8.448, 8.192, 6.421], [7.809, 5.312, 10.141], [10.574, 9.046, 12.373], [10.499, 6.681, 6.02], [5.989, 3.708, 5.297], [3.915, 3.362, 9.669], [10.196, 7.358, 10.319], [3.377, 1.341, 7.238], [1.858, 8.255, 10.377], [1.363, 6.176, 6.76], [6.254, 9.386, 16.386], [5.959, 2.256, 6.048], [6.454, 9.53, 12.213], [1.162, 3.162, 7.123], [6.44, 9.789, 7.006], [8.282, 3.246, 11.858], [1.212, 6.782, 9.93], [10.376, 10.186, 10.046], [8.837, 1.728, 7.268], [5.156, 6.067, 5.928], [8.263, 9.516, 8.824], [6.666, 4.734, 7.668], [5.213, 7.354, 9.125], [8.816, 4.646, 11.217], [4.788, 8.552, 5.381], [3.482, 6.77, 14.24], [4.87, 5.838, 9.722], [4.737, 2.256, 7.148], [8.115, 0.539, 11.088], [1.644, 3.34, 8.679], [6.424, 5.077, 6.074], [7.267, 0.367, 12.438], [10.367, 9.793, 15.192], [0.836, 4.162, 12.901], [10.198, 4.229, 10.524], [8.926, 6.031, 7.938], [8.643, 1.626, 8.876], [3.774, 10.405, 6.654], [1.406, 2.825, 17.925], [6.716, 3.236, 12.252], [4.245, 7.67, 7.885], [7.83, 5.786, 5.573], [5.086, 8.35, 10.377], [1.404, 4.589, 6.437], [8.963, 5.564, 12.585], [0.356, 8.818, 10.796], [8.938, 6.659, 6.428], [8.978, 0.225, 6.656], [5.028, 8.332, 16.723], [2.813, 1.052, 8.735], [1.791, 5.536, 10.797], [2.6, 2.466, 9.603], [1.863, 2.676, 11.046], [4.651, 4.475, 10.575], [5.84, 6.982, 12.618], [8.029, 9.513, 7.213], [2.648, 10.242, 15.186], [10.001, 1.684, 23.215], [4.754, 9.518, 22.114], [1.255, 8.079, 23.639], [6.502, 1.682, 23.216], [3.851, 8.716, 14.803], [10.001, 6.934, 23.214], [2.924, 9.959, 18.045], [3.003, 8.401, 21.822], [8.251, 9.52, 22.118], [3.003, 6.93, 23.211], [6.563, 5.339, 17.9], [1.249, 5.638, 23.581], [1.252, 4.267, 22.113], [3.12, 5.131, 19.302], [8.247, 5.64, 23.588], [3.754, 8.056, 18.295], [2.106, 6.887, 18.822], [8.253, 2.833, 23.641], [7.787, 8.825, 16.41], [6.503, 3.153, 21.826], [4.615, 6.813, 19.629], [8.254, 8.082, 23.642], [4.752, 8.079, 23.64], [8.251, 4.27, 22.116], [9.942, 5.394, 17.554], [9.841, 5.163, 19.533], [6.466, 10.48, 19.422], [8.475, 9.759, 19.926], [3.002, 3.15, 21.821], [4.75, 2.83, 23.64], [1.3, 6.398, 16.864], [8.248, 0.391, 23.59], [9.99, 0.431, 21.63], [7.785, 1.65, 19.375], [8.439, 5.472, 15.093], [1.255, 2.829, 23.639], [2.998, 0.426, 21.629], [6.607, 6.434, 19.552], [6.732, 8.337, 18.834], [4.601, 9.607, 19.952], [3.165, 0.724, 19.576], [0.637, 6.021, 15.001], [1.186, 0.122, 19.923], [3.818, 5.889, 17.362], [1.253, 9.517, 22.113], [10.001, 8.405, 21.826], [6.498, 0.43, 21.63], [1.249, 0.388, 23.583], [4.752, 4.268, 22.113], [2.999, 5.676, 21.628], [5.136, 1.573, 19.376], [4.938, 4.29, 19.952], [6.503, 6.931, 23.215], [6.496, 5.679, 21.628], [6.388, 3.155, 18.818], [9.841, 10.424, 17.823], [8.768, 6.892, 19.396], [4.753, 0.388, 23.586], [9.864, 3.451, 15.345], [6.503, 8.404, 21.826], [1.502, 1.595, 16.851], [9.99, 5.68, 21.629], [9.807, 0.936, 19.555], [8.815, 8.56, 18.151], [10.002, 3.155, 21.826], [3.002, 1.681, 23.213], [1.286, 9.855, 16.655], [4.752, 5.637, 23.584], [8.274, 7.809, 13.835], [8.062, 4.368, 19.958], [6.373, 0.176, 17.391], [2.627, 2.588, 19.003], [5.124, 4.991, 16.473], [3.884, 1.837, 15.621], [5.965, 3.579, 10.887], [4.524, 5.487, 13.652], [6.447, 4.432, 13.305], [5.599, 9.918, 14.994], [5.954, 6.121, 15.096], [10.425, 2.745, 18.677], [8.344, 0.172, 13.654], [8.787, 4.38, 16.492], [7.735, 3.088, 17.1], [2.449, 8.042, 16.419], [9.453, 9.173, 13.786], [1.241, 4.642, 20.071], [1.808, 4.353, 17.46], [6.403, 1.718, 12.793], [10.156, 4.879, 14.089], [8.708, 1.126, 15.943], [5.108, 3.295, 17.224], [4.21, 4.216, 14.984], [7.301, 6.263, 13.765]]}, "run_times": ["melt and quench of 2 cells with the learned potential PET-MAD, 64 runs (166 atoms): 2,059 to 6,243 s each on 4 vCPUs (AMD EPYC, Intel Xeon).", "r²SCAN relaxation, 128 runs (166 atoms): 95 to 902 s each on 16 vCPUs (AMD EPYC, Intel Xeon).", "HSE06 single point, 4 runs (166 atoms): 474 to 616 s each on 16 vCPUs (AMD EPYC)."]}